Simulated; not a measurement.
{"formula": "Hg2Ga2Br7", "space_group": "Cm", "property": "relaxed structure and formation energy", "method": {"name": "r²SCAN+rVV10", "program": "our DFT code", "known_error": "On layered crystals in our tests, it missed measured formation enthalpies by 0.08 eV per atom and volumes by 1.9% on average. Its competing phases and elements may have used any of our builds. Put on one zero, their energies agreed within 0.13 meV per atom in nine of ten, but about one magnetic run in fifty ended in another state."}, "notes": ["The values with spin–orbit coupling rest on a further run, with no atom moved and the spins started along c. All the others leave it out. In our tests on six compounds, our DFT code and VASP differed by 0.01 eV per atom on average in the coupling's effect on the formation energy.", "The hull is built from a list of measured and predicted phases of these elements, in the same method. Most of those were relaxed by a learned potential and then loosely by DFT, which in a few left the potential's cell as it was.", "The states at the Fermi level are averaged over about 0.1 eV.", "A label such as Ga1 counts that element's sites, in the structure's order.", "The formation energy is relative to solid Hg, α-Ga and solid Br₂.", "Our list of phases has no other structure of this formula, so none was compared.", "Without a U, r²SCAN+rVV10 can turn an insulating oxide or halide with moments into a metal.", "r²SCAN+rVV10 can give a metal moments that are too large, or that the real one lacks, and can choose the wrong order."], "caution": "Some of these results are doubtful; see the notes after them.", "values": {"formation_energy_eV_per_atom": -0.681, "energy_above_hull_meV_per_atom": 87, "cohesive_energy_eV_per_atom": 2.31, "band_gap_eV": 0.0, "states_at_fermi_level_per_eV_per_atom": 0.31, "unenhanced_sommerfeld_coefficient_mJ_per_K2_per_mol_of_atoms": 0.73, "density_g_per_cm3": 5.21, "volume_Å3_per_atom": 31.85, "magnetic_order": "ferromagnetic", "kind_of_order_is_decided_in_this_method": false, "net_moment_μB_per_formula_unit": 0.42, "formation_energy_with_spin_orbit_eV_per_atom": -0.668, "band_gap_with_spin_orbit_eV": 0.0, "dimensions_of_bonding": 2, "is_polar": true, "nearest_neighbours_Å": {"Ga–Br": 2.28, "Hg–Hg": 2.76}, "neighbours": {"Hg": "1 Hg at 2.76 Å and 2 Br at 3.11 and 3.17 Å [2 more Br at 3.43 to 3.49 Å]", "Ga1 and Ga2": "4 Br at 2.28 to 2.48 Å [GaBr₄ tetrahedron, angles 102 to 116°]", "Br1 and Br2": "1 Ga at 2.28 to 2.32 Å", "Br3": "2 Ga at 2.45 and 2.48 Å (106° apart)", "Br4 and Br5": "1 Ga at 2.32 to 2.33 Å and 1 Hg at 3.11 to 3.17 Å (Ga–Br–Hg 127 to 157°)"}, "shortest_distances_of_other_pairs_Å": {"Ga–Ga": 3.93, "Hg–Ga": 3.96}, "lowest_mixture_of_other_formulas": [{"formula": "HgGaBr4", "space_group": "P-1", "share_of_atoms": 0.818, "formation_energy_eV_per_atom": -0.8, "structure_is_by_analogy": true}, {"formula": "GaBr2", "space_group": "C2/m", "share_of_atoms": 0.136, "formation_energy_eV_per_atom": -0.838, "structure_is_from": "Alexandria"}, {"formula": "Hg", "share_of_atoms": 0.045}], "energy_above_that_mixture_meV_per_atom": 87}, "structure": {"cell": {"a": 9.511, "b": 10.942, "c": 6.759, "beta": 84.89}, "sites": [["Hg", "4b", 0, 0.1259, 0], ["Ga", "2a", 0.3818, 0, 0.3892], ["Ga", "2a", 0.7518, 0, 0.6061], ["Br", "2a", -0.0109, 0, 0.4926], ["Br", "2a", 0.3484, 0, 0.7278], ["Br", "2a", 0.6397, 0, 0.2938], ["Br", "4b", 0.194, 0.3218, 0.7818], ["Br", "4b", 0.3079, 0.1752, 0.2324]], "relaxed_in": "r²SCAN+rVV10", "before_relaxation": {"source": "a calculated one from the Alexandria database", "space_group": "Cm", "cell": {"a": 10.924, "b": 10.834, "c": 7.409, "beta": 90.16}, "sites": [["Hg", "4b", 0, 0.1319, 0], ["Ga", "2a", 0.3443, 0, 0.4795], ["Ga", "2a", 0.6513, 0, 0.7976], ["Br", "2a", 0.1344, 0, 0.5354], ["Br", "2a", 0.4267, 0, 0.8074], ["Br", "2a", 0.7325, 0, 0.5133], ["Br", "4b", 0.2085, 0.3213, 0.9684], ["Br", "4b", 0.419, 0.1831, 0.3597]]}}, "notes_on_the_results": {"notes": ["DFT reaches this structure both by itself and after a learned potential has taken the relaxation's first steps. No distortion of lower symmetry was looked for, except any that an order of spins or orbitals brings, so the crystal may be unstable against one.", "The crystal's relaxation moved far from the starting structure.", "Through its 4 Br, each Ga shares a corner with 1 Ga (Ga–Br–Ga 106°). That count leaves out Hg.", "The strongest bonds, judged by their lengths, form layers, and the shortest contact between those is Hg–Br at 3.43 Å.", "The magnetic order is undecided, since the lowest states are too close to rank with confidence.", "Its states at the Fermi level have no value with spin–orbit coupling, since the ground state and the further runs with it and without it don't all have the same net moment, which may or may not be the coupling's doing."]}, "run_times": {"relaxation_and_ground_state": ["The learned potential PET-MAD, first guess at the structure, which DFT may not use (11 atoms): 17 s on 4 vCPUs (AMD EPYC).", "Our DFT code, r²SCAN+rVV10 single point, 5 runs (11 atoms): from 15 s (54 k-points, light settings) to 39 s (30 k-points, spin-polarised) on 4 vCPUs (Intel Xeon), summing to 2.2 min.", "Our DFT code, r²SCAN+rVV10 single point, 8 runs (spin-polarised, light settings): from 6 s (11 atoms, 54 k-points) to 18 s (22 atoms, 32 k-points) on 16 vCPUs, summing to 1.9 min.", "Our DFT code, r²SCAN+rVV10 relaxation, 9 runs (11 atoms): from 17 s (48 k-points, 5 steps) to 1.8 min (270 k-points, spin-polarised, 6 steps) on 16 vCPUs, summing to 7.0 min.", "Our DFT code, r²SCAN+rVV10 single point with band energies, 2 runs (11 atoms, 270 k-points, spin-polarised): 70 s (bands at 28 k-points) and 82 s (bands at 188 k-points) on 16 vCPUs (Intel Xeon).", "Our DFT code, r²SCAN+rVV10 single point with density of states (11 atoms, 54 k-points, 432-point k-mesh for the density of states, spin-polarised): 22 s on 16 vCPUs (Intel Xeon).", "Our DFT code, r²SCAN+rVV10+SOC single point with density of states (11 atoms, 54 k-points, 432-point k-mesh for the density of states): 2.3 min on 16 vCPUs (Intel Xeon).", "Together these used 3.9 vCPU-hours."]}}